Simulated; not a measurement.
{"material": "amorphous SiO₂/largely crystalline HfO₂ with an oxide layer of 50% Gd and 50% Yb", "family": "dipole layers between amorphous silica and largely crystalline hafnia", "design": {"dopant": "Gd", "codopant": "Yb", "share": 50}, "added_cations_1e14_per_cm2": {"Gd": 3.63, "Yb": 3.63}, "method": "Learned potentials made this structure. NEP89 quenched the two films, and PET-MAD relaxed them, and then, with every mass set to 25 u, melted the middle of the stack at 5000 K, held it at 3200 K for 4.5 ps, cooled it to 1400 K in 9 ps and then to 100 K, and relaxed it. r²SCAN in VASP at 420 eV (PAW, Γ point, dipole correction) then relaxed it for up to 12 steps, towards 0.12 eV/Å. Atoms tagged 0 stayed where the potentials put them, and those tagged 2 moved as one body. A threshold shift is the vacuum step of a blank, which is the same stack with a layer of HfO₂, less this stack's. The learned potential is poor for open 4f shells, so it melted Y in place of Gd, and only the DFT relaxation tells the two apart. There Gd is trivalent, with its 4f electrons held in the core, so their levels are left out of the gap. The learned potential is poor for open 4f shells, so it melted Lu in place of Yb, and only the DFT relaxation tells the two apart. There Yb is trivalent, with its 4f electrons held in the core, so their levels are left out of the gap. Our DFT code has no PAW file of Eu, Gd or Yb with 4f in the core, so VASP calculated these cells. The undoped ones are our DFT code's.", "check_against_measurements": "This method missed its check: for six elements, differences between mean shifts were 0.32 V off, where 0.25 was allowed and predicting no change gives 0.44. That supports a large change's direction, and not its size. The other quantities are unchecked. Measured with Gd alone, in other stacks: about −0.35 V from a cap of unknown dose, though +0.11 V without the gate's silicon overlayer (Caraveo-Frescas et al., Applied Physics Letters, 2012). No measured shift was compared for Yb.", "limits": "There is no silicon channel, gate metal or fixed charge, and the layer was put at the interface by hand. The potentials have no explicit long-range electrostatics. PET-MAD's energies favour large dipoles more than r²SCAN's do, so it probably exaggerates differences between layers. The slab's free faces can set its gap. The melt's height is fixed by an assumed volume for each oxide, which the added thickness mostly repeats.", "note": "This is one small glass. Its step scatters from glass to glass by 0.6 to 1.2 V, depending on the layer, so only the mean of many is a prediction. A state's shares are of its weight inside VASP's PAW spheres, and another division would give other shares.", "zero_of_the_shifts": "The blank only adds HfO₂ to HfO₂, which should shift nothing, yet its vacuum step lies 0.26 ± 0.05 V from that of the stack with no layer, for an unknown cause. So the zero of these shifts is unsure by about that much, and those from the blank were mostly more negative than the measured ones.", "threshold_shift_of_all_cells_V": {"mean": -0.424, "standard_error": 0.083, "cells": 128, "mean_from_the_stack_with_no_layer": -0.159}, "r2SCAN": {"vacuum_step_hafnia_less_silica_eV": -2.493, "slab_gap_eV": 3.722, "highest_filled_state_shares": {"Si": 0.0, "O": 0.97, "Hf": 0.0, "Yb": 0.0, "Gd": 0.03}, "lowest_empty_state_shares": {"Si": 0.0, "O": 0.15, "Hf": 0.85, "Yb": 0.0, "Gd": 0.0}, "threshold_shift_V": 0.799, "largest_force_left_eV_per_angstrom": 0.11, "dopants": {"Gd": {"effective_coordination_number": 4.6, "oxygen_bond_angstrom": 2.247, "share_of_its_oxygens_on_Si": 0.84, "share_of_its_oxygens_on_Hf": 0.21}, "Yb": {"effective_coordination_number": 5.73, "oxygen_bond_angstrom": 2.236, "share_of_its_oxygens_on_Si": 0.43, "share_of_its_oxygens_on_Hf": 0.62}}, "Si_O_Si_bridges": 39, "oxygens_on_one_Si": 18, "O_O_bonds": 0}, "structure_from_the_learned_potentials": {"cell_angstrom": [10.5, 10.5, 29.0], "elements": "Si O O O O O Si O O O O O Si Si O Si O O O Si O O O Si O Si Si Si O O Si Si O Si Si Si O O O Si Si O Si O O Si O O O O O Si O Si O O O O Si O Si O Si O O O O O O O O O O O O O O O Hf Hf O O O O O Hf Hf Hf Hf O O O O O O O Hf O Hf Hf O Hf O Hf Hf O O O O O Hf O O O O O O Hf O O O Hf O O Hf Hf O Hf O O Hf O Hf Hf O Hf O O O O O O Hf Hf O O Yb O Yb Gd O Gd O Gd Yb Gd O Yb O O O O O O", "tags": "11011111001111111000010010000111011000100000100000101010101000101110011111122212122121211121221121222221222111211212211212111112221221221112221111111111111111111111", "positions_angstrom": [[0.195, 1.458, 11.543], [0.486, 5.849, 12.099], [5.498, 1.942, 7.642], [2.795, 5.884, 16.262], [5.665, 2.706, 14.651], [3.914, 7.727, 9.752], [2.64, 6.832, 9.291], [9.335, 7.092, 13.655], [8.62, 5.064, 6.542], [3.021, 6.167, 7.848], [1.748, 1.875, 11.467], [6.23, 6.403, 10.474], [5.408, 7.841, 10.377], [4.223, 2.014, 14.173], [5.303, 5.397, 16.565], [6.383, 8.301, 15.415], [3.041, 2.528, 15.173], [2.45, 4.68, 5.639], [6.457, 4.384, 7.871], [3.416, 8.642, 6.103], [3.221, 0.674, 7.282], [8.33, 5.841, 9.057], [1.993, 8.897, 6.899], [6.089, 3.212, 6.82], [6.493, 7.137, 18.346], [8.752, 9.887, 7.164], [2.376, 6.126, 6.333], [6.188, 8.374, 7.654], [5.011, 3.895, 5.816], [3.835, 1.708, 9.793], [2.127, 6.112, 12.105], [3.291, 1.41, 11.338], [9.232, 0.253, 5.864], [7.829, 6.238, 10.534], [9.492, 6.344, 12.257], [0.744, 7.982, 7.426], [3.233, 3.182, 7.634], [9.786, 8.64, 7.336], [2.549, 7.557, 12.653], [7.53, 5.58, 7.658], [8.826, 3.444, 6.443], [0.48, 1.343, 7.482], [0.002, 1.269, 5.922], [3.533, 9.895, 5.073], [2.458, 5.812, 10.522], [3.462, 3.5, 6.035], [7.404, 2.807, 5.972], [4.726, 8.61, 7.036], [8.807, 0.345, 8.483], [3.287, 2.171, 5.128], [4.756, 7.814, 15.503], [3.953, 1.818, 8.183], [10.024, 2.564, 12.575], [2.821, 0.724, 5.676], [10.278, 0.008, 12.09], [9.991, 2.781, 5.515], [4.053, 2.252, 12.555], [9.069, 2.975, 7.985], [4.249, 6.578, 16.507], [6.768, 6.92, 7.236], [9.789, 1.638, 8.542], [0.836, 6.633, 6.495], [9.337, 2.322, 13.992], [7.237, 9.408, 6.99], [5.554, 8.472, 11.811], [10.156, 1.842, 10.068], [8.351, 5.236, 11.76], [3.229, 7.18, 5.422], [1.272, 0.677, 5.161], [8.808, 7.468, 11.171], [4.537, 0.432, 14.478], [6.236, 8.656, 9.232], [0.847, 5.293, 19.874], [8.785, 5.713, 20.272], [1.263, 1.776, 19.917], [10.048, 5.406, 23.878], [1.991, 5.411, 23.918], [7.559, 3.663, 22.11], [9.644, 3.666, 16.553], [0.843, 0.156, 23.498], [8.032, 1.859, 16.543], [10.085, 3.655, 21.921], [1.992, 8.905, 23.918], [6.065, 5.415, 20.105], [4.792, 5.417, 23.859], [10.357, 0.18, 19.697], [3.423, 8.91, 22.383], [0.038, 3.408, 19.765], [2.278, 5.388, 18.379], [3.597, 8.821, 20.197], [4.794, 1.917, 23.861], [6.106, 8.884, 20.085], [10.085, 7.157, 21.921], [4.834, 7.162, 21.901], [8.083, 5.028, 16.676], [2.747, 4.986, 13.077], [8.676, 5.413, 22.406], [3.857, 7.27, 18.011], [8.675, 1.913, 22.405], [0.843, 7.158, 23.5], [7.561, 7.165, 22.11], [6.084, 0.165, 23.493], [4.792, 8.915, 23.857], [2.329, 8.887, 18.544], [0.844, 3.657, 23.5], [2.305, 0.157, 22.1], [4.833, 3.66, 21.905], [0.949, 8.976, 20.001], [6.742, 9.306, 16.668], [0.071, 5.205, 15.684], [6.085, 3.664, 23.492], [9.023, 1.828, 20.294], [3.527, 3.683, 18.276], [7.232, 5.415, 23.922], [6.512, 0.523, 18.833], [2.307, 3.66, 22.103], [10.048, 8.914, 23.877], [7.528, 8.899, 18.644], [6.516, 3.374, 18.725], [1.994, 1.907, 23.917], [8.984, 7.297, 18.124], [6.085, 7.165, 23.49], [3.553, 5.514, 20.118], [8.922, 10.359, 18.231], [5.051, 7.145, 19.805], [7.558, 5.4, 18.691], [8.913, 8.876, 20.261], [3.424, 1.91, 22.386], [7.235, 1.916, 23.927], [7.557, 0.167, 22.111], [4.84, 3.762, 19.766], [7.232, 8.916, 23.923], [3.423, 5.412, 22.385], [4.853, 0.06, 19.8], [2.304, 7.16, 22.098], [8.675, 8.916, 22.404], [1.223, 7.193, 18.202], [4.063, 1.904, 20.225], [10.191, 1.925, 17.981], [4.832, 0.163, 21.904], [10.052, 1.907, 23.874], [10.083, 0.154, 21.918], [10.242, 7.166, 19.763], [7.93, 1.904, 18.516], [7.216, 6.953, 15.231], [8.553, 3.619, 14.546], [9.938, 0.362, 16.38], [8.456, 0.938, 14.075], [6.596, 0.749, 15.223], [8.904, 9.289, 13.211], [3.408, 10.371, 11.656], [6.672, 4.698, 15.052], [9.626, 9.077, 15.331], [1.942, 4.355, 14.844], [9.336, 6.972, 15.845], [4.033, 9.06, 13.113], [1.111, 10.316, 17.754], [2.316, 1.861, 17.998], [8.982, 3.858, 18.566], [0.015, 2.222, 15.201], [3.618, 0.043, 18.212], [1.22, 7.614, 8.963], [6.661, 9.295, 14.161], [1.083, 3.86, 17.739]]}, "structure_after_r2SCAN": {"cell_angstrom": [10.5, 10.5, 29.0], "elements": "Si O O O O O Si O O O O O Si Si O Si O O O Si O O O Si O Si Si Si O O Si Si O Si Si Si O O O Si Si O Si O O Si O O O O O Si O Si O O O O Si O Si O Si O O O O O O O O O O O O O O O Hf Hf O O O O O Hf Hf Hf Hf O O O O O O O Hf O Hf Hf O Hf O Hf Hf O O O O O Hf O O O O O O Hf O O O Hf O O Hf Hf O Hf O O Hf O Hf Hf O Hf O O O O O O Hf Hf O O Yb O Yb Gd O Gd O Gd Yb Gd O Yb O O O O O O", "tags": "11011111001111111000010010000111011000100000100000101010101000101110011111122212122121211121221121222221222111211212211212111112221221221112221111111111111111111111", "positions_angstrom": [[0.073, 1.342, 11.52], [0.502, 5.64, 12.393], [5.498, 1.942, 7.642], [2.504, 5.825, 16.064], [5.354, 2.691, 14.676], [3.924, 7.566, 9.83], [2.602, 6.789, 9.294], [9.172, 7.005, 13.61], [8.62, 5.064, 6.542], [3.021, 6.167, 7.848], [1.655, 1.603, 11.53], [6.291, 6.279, 10.452], [5.44, 7.701, 10.378], [3.93, 1.998, 14.18], [5.047, 5.396, 16.438], [6.102, 8.306, 15.314], [2.696, 2.513, 15.135], [2.45, 4.68, 5.639], [6.457, 4.384, 7.871], [3.416, 8.642, 6.103], [3.221, 0.674, 7.282], [8.394, 5.803, 9.016], [1.993, 8.897, 6.899], [6.089, 3.212, 6.82], [6.199, 7.149, 18.176], [8.752, 9.887, 7.164], [2.376, 6.126, 6.333], [6.188, 8.374, 7.654], [5.011, 3.895, 5.816], [3.766, 1.778, 9.789], [2.119, 6.086, 12.1], [3.237, 1.356, 11.294], [9.232, 0.253, 5.864], [7.892, 6.116, 10.497], [9.492, 6.202, 12.279], [0.744, 7.982, 7.426], [3.233, 3.182, 7.634], [9.786, 8.64, 7.336], [2.392, 7.586, 12.56], [7.53, 5.58, 7.658], [8.826, 3.444, 6.443], [0.48, 1.343, 7.482], [0.002, 1.269, 5.922], [3.533, 9.895, 5.073], [2.274, 5.767, 10.506], [3.462, 3.5, 6.035], [7.404, 2.807, 5.972], [4.726, 8.61, 7.036], [8.807, 0.345, 8.483], [3.287, 2.171, 5.128], [4.49, 7.784, 15.359], [3.953, 1.818, 8.183], [9.934, 2.486, 12.531], [2.821, 0.724, 5.676], [10.027, -0.089, 11.999], [9.991, 2.781, 5.515], [3.853, 2.241, 12.56], [9.069, 2.975, 7.985], [3.948, 6.537, 16.331], [6.768, 6.92, 7.236], [9.789, 1.638, 8.542], [0.836, 6.633, 6.495], [9.079, 2.28, 13.864], [7.237, 9.408, 6.99], [5.618, 8.291, 11.834], [10.147, 1.859, 10.059], [8.403, 5.087, 11.701], [3.229, 7.18, 5.422], [1.272, 0.677, 5.161], [8.89, 7.326, 11.139], [4.223, 0.421, 14.485], [6.218, 8.58, 9.25], [0.507, 5.3, 19.642], [8.444, 5.742, 20.054], [0.975, 1.774, 19.671], [9.735, 5.417, 23.642], [1.678, 5.423, 23.681], [7.246, 3.675, 21.873], [9.34, 3.659, 16.402], [0.53, 0.168, 23.261], [7.728, 1.877, 16.382], [9.772, 3.667, 21.684], [1.679, 8.917, 23.681], [5.718, 5.42, 19.876], [4.48, 5.429, 23.622], [10.066, 0.222, 19.474], [3.11, 8.922, 22.146], [-0.26, 3.39, 19.536], [1.939, 5.381, 18.171], [3.262, 8.831, 19.968], [4.481, 1.928, 23.624], [5.754, 8.897, 19.876], [9.772, 7.169, 21.685], [4.521, 7.174, 21.664], [7.788, 5.023, 16.491], [2.905, 5.05, 13.059], [8.363, 5.425, 22.169], [3.532, 7.261, 17.806], [8.363, 1.925, 22.168], [0.53, 7.17, 23.263], [7.248, 7.177, 21.873], [5.771, 0.177, 23.256], [4.48, 8.926, 23.62], [2.001, 8.901, 18.321], [0.532, 3.669, 23.263], [1.992, 0.169, 21.863], [4.52, 3.672, 21.668], [0.62, 8.998, 19.756], [6.448, 9.321, 16.55], [-0.214, 5.193, 15.577], [5.773, 3.676, 23.256], [8.722, 1.832, 20.097], [3.204, 3.696, 18.067], [6.92, 5.427, 23.686], [6.204, 0.534, 18.658], [1.995, 3.672, 21.866], [9.735, 8.925, 23.64], [7.221, 8.908, 18.491], [6.203, 3.371, 18.551], [1.682, 1.918, 23.68], [8.675, 7.324, 17.944], [5.773, 7.177, 23.253], [3.22, 5.524, 19.9], [8.608, 10.361, 18.056], [4.727, 7.156, 19.583], [7.216, 5.381, 18.49], [8.589, 8.863, 20.069], [3.112, 1.922, 22.149], [6.923, 1.928, 23.691], [7.244, 0.178, 21.874], [4.513, 3.772, 19.543], [6.92, 8.928, 23.686], [3.111, 5.424, 22.148], [4.528, 0.071, 19.573], [1.992, 7.172, 21.861], [8.362, 8.928, 22.167], [0.913, 7.197, 17.993], [3.77, 1.914, 20.006], [9.833, 1.915, 17.842], [4.519, 0.175, 21.667], [9.74, 1.919, 23.637], [9.771, 0.165, 21.682], [9.922, 7.17, 19.549], [7.617, 1.908, 18.344], [6.976, 6.996, 15.086], [8.283, 3.594, 14.359], [9.614, 0.333, 16.201], [8.191, 0.908, 13.941], [6.329, 0.754, 15.126], [8.57, 9.181, 13.036], [3.576, 10.328, 11.487], [6.378, 4.717, 14.831], [9.272, 9.05, 15.192], [1.585, 4.338, 14.548], [9.069, 6.957, 15.757], [3.983, 9.015, 13.032], [0.804, 10.333, 17.511], [2.034, 1.882, 17.685], [8.658, 3.864, 18.393], [-0.282, 2.201, 15.11], [3.299, 0.046, 17.997], [1.222, 7.626, 8.965], [6.328, 9.326, 14.067], [0.762, 3.82, 17.574]]}, "run_times": ["melt and quench of 2 cells with the learned potential PET-MAD, 64 runs (164 atoms): 2,868 to 4,470 s each on 4 vCPUs (AMD EPYC, Intel Xeon).", "r²SCAN relaxation in VASP, 128 runs (164 atoms): 917 to 5,126 s each on 16 vCPUs (AMD EPYC, Intel Xeon).", "HSE06 single point in VASP, 4 runs (164 atoms): 1,371 to 2,022 s each on 16 vCPUs (AMD EPYC, Intel Xeon)."]}